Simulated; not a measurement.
{"formula": "C16H26N2S2", "space_group": "P-1", "property": "refractive index and optical absorption", "method": {"name": "r²SCAN+rVV10 by independent particles, moved to HSE06's gap, without excitons, local fields, phonons or spin–orbit coupling", "program": "dft", "known_error": "In our tests on three crystals of molecules or rare-gas atoms the refractive index was 6 to 9% too high, partly because their relaxed cells are denser than the measured ones."}, "notes": ["Local fields, which are strong in a molecule or a molecular ion, would lower the index most along its bonds, and can halve the birefringence.", "The onsets rest on HSE06's gap, which is too narrow in such crystals, and leave out excitons, which lower a real edge and so take back much of that error, or reverse it. In our two tests, that gap lay 0.3 and 0.4 eV above the measured edge of absorption.", "Coordinates of k are in the reciprocal axes of the conventional cell.", "The remaining notes are on the crystal's structure and ground state.", "In a crystal of molecules, the gap in r²SCAN+rVV10 was typically 35 to 45% narrower than by G₀W₀ in our tests."], "values": {"refractive_index_at_long_wavelengths": 1.74, "electronic_permittivity": 3.01, "refractive_index_at_589_nm": 1.78, "refractive_index_at_589_nm_by_polarisation": {"at 34° from a": 1.6, "at 43° from c": 1.81, "at 27° from b": 1.91}, "birefringence_at_long_wavelengths": 0.263, "birefringence_at_589_nm": 0.316, "abbe_number": 23, "onset_of_direct_absorption_at_1_per_μm_eV": 4.19, "onset_above_band_gap_eV": 0.13, "onset_of_direct_absorption_at_10_per_μm_eV": 4.2, "direct_absorption_at_589_nm_per_μm": 0, "efficiency_of_an_ideal_solar_cell_0.5_μm_thick_by_direct_absorption_percent": 0.0}, "structure": {"cell": {"a": 5.613, "b": 8.469, "c": 8.818, "alpha": 94.13, "beta": 96.01, "gamma": 102.75}, "sites": [["C", "2i", 0.0006, 0.0041, 0.2893], ["C", "2i", 0.0842, 0.4742, 0.7475], ["C", "2i", 0.1559, 0.1431, 0.2162], ["C", "2i", 0.2787, 0.6371, 0.1364], ["C", "2i", 0.2885, 0.4438, 0.3228], ["C", "2i", 0.2867, 0.2821, 0.3309], ["C", "2i", 0.3385, 0.0825, 0.1226], ["C", "2i", 0.4429, 0.5431, 0.4493], ["H", "2i", 0.0531, 0.3784, 0.6514], ["H", "2i", 0.0339, 0.1946, 0.139], ["H", "2i", 0.1007, 0.092, 0.7983], ["H", "2i", 0.1163, 0.9494, 0.3675], ["H", "2i", 0.1315, 0.9532, 0.6453], ["H", "2i", 0.1898, 0.4371, 0.8442], ["H", "2i", 0.192, 0.5863, 0.7125], ["H", "2i", 0.1616, 0.6595, 0.037], ["H", "2i", 0.2427, -0.0158, 0.0357], ["H", "2i", 0.3313, 0.7491, 0.2156], ["H", "2i", 0.4456, 0.6105, 0.0983], ["H", "2i", 0.442, 0.1806, 0.0653], ["H", "2i", 0.4706, 0.0358, 0.1965], ["N", "2i", 0.1448, 0.4973, 0.2036], ["S", "2i", 0.4725, 0.2513, 0.4918]], "relaxed_in": "r²SCAN+rVV10", "starting_structure": "a measured one from the Crystallography Open Database"}, "ground_state": {"method": "r²SCAN+rVV10", "program": "dft", "energy_above_hull_meV_per_atom": 138, "magnetic_order": "none"}, "notes_on_the_results": {"notes": ["Every transition is moved up by 0.77 eV, which makes the least direct gap 4.19 eV, as in HSE06. The band gap in HSE06 is 4.06 eV, and without phonons nothing is absorbed between the two.", "The transition across r²SCAN+rVV10's least direct gap, at the zone-boundary point k = (0.5, 0, 0), is allowed: its Kane energy 2|p|²/m is 1.29 eV, as a mean over polarisations.", "Some polarisation reaches 1 per μm at 4.19 eV, and at 5.48 eV all of them do, a spread of 1.29 eV. The first polarisation lies at 30° from b and the last at 36° from a, 59° apart.", "Up to 11 eV, the mean ε₂, smoothed by 0.1 eV, has 6 peaks, of which the lowest in energy and the most prominent are 3.6 at 4.3 eV, 1.9 at 5.1 eV, 2.4 at 7.4 eV and 2.5 at 9.8 eV.", "The remaining notes are on the crystal's structure and ground state.", "Its volume ends 9% smaller than in the measured structure from which it began. The calculation leaves out thermal and zero-point expansion."]}, "run_times": {"this_property": ["HSE06 single point with band energies (46 atoms, 18 k-points, bands at 6 k-points): 19 s on 16 vCPUs (AMD EPYC).", "r²SCAN+rVV10 single point with independent-particle optics (46 atoms, 45 k-points, 160 bands, k·p interpolation between the k-points): 22 s on 16 vCPUs (AMD EPYC).", "r²SCAN+rVV10 single point with independent-particle optics (46 atoms, 45 k-points, 1 k-point for the optics, 63 empty bands): 22 s on 16 vCPUs (AMD EPYC).", "Together these used 17 vCPU-minutes."]}}